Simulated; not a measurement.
{"subject": "A step of wet etching: the Al–N bond of Al(OH)F(H₂O)–NHAl(OH)₂(H₂O), attacked in water by HF, with 3 further water molecules", "context": "The cluster is a free molecule that stands for one site of AlN, with no lattice to hold it. A metal starts with at most four neighbours here, fewer than it has in many solids, and so may react far more easily than its film. Its levels include its uptake of water, which is taken to be fast, so they aren't like for like with a nonmetal's. It can take up only the case's own few waters, which it shares with any second metal, so it may still have too few. The etchant is met in dilute HF. Clusters and etchants are crossed systematically, so this needn't be a workable etch, and one step's rate isn't a film's etch rate.", "cluster_smiles": "[OH][Al]([OH])(<-[OH2])[NH:2][Al:1]([OH])(<-[OH2])[F]", "etchant_smiles": "[FH:3]", "numbered_atoms": "1 is the centre, 2 leaves it, and 3 or an atom like it attacks. Protons on N, O, S and halogens are free to move, so the names are of the starting forms.", "total_charge": 0, "method": {"search": "A learned potential (OrbMol-v2), with a correction for the solvent that we fitted to DFT, searched at random for the complexes, intermediates and saddles, with protons passing directly or by way of the other molecules. It kept only paths on which the named etchant breaks the named bond, though a water may bind the centre too, and which leave the cluster's other bonds whole. So an attack by another of the molecules, on another bond or on a capping group may be faster. It also left out structures with a further bridge to a metal, which can be much lower. Most of that search ran on a quicker network that we taught to copy the potential, which then refined the lowest. A second search tried more of the waters on each metal, and other ways of sharing them and their protons, at the minima and saddles of the likelier paths, and a third did so again at those that then seemed to decide the barrier. DFT converged those that seemed clearly lower, and ωB97M-V chose among them. B3LYP-D4 binds each of a metal's ligands about 10 kJ/mol more weakly than ωB97M-V. That, and its liking for H₃O⁺, were then allowed for in choosing those forms, the paths and the side wells. All structures are closed shells, so no path by way of radicals, or of the solid's own electrons and holes, was searched.", "structures_and_vibrations": "B3LYP-D4 in PySCF, in a C-PCM continuum of water with SMD's radii (but at least 2 Å for metals), then converged the lowest candidates, followed each saddle downhill to both its ends by relaxations in short steps, and gave the vibrations, by differences of its forces. Its basis is def2-SVP on H to F, and def2-TZVP on heavier atoms without the main groups' f functions, with diffuse functions on N, chalcogens and halogens. Every structure, vibration and energy here is from DFT or beyond. ", "energies": "Final energies are single points by PySCF, in the def2-TZVPD basis with density fitting, in SMD's continuum of water at 25 °C, with SMD18's radii for Br and I and at least 2 Å for each metal. Elements past Kr have def2's scalar-relativistic core potentials, and there is no other relativity, no spin–orbit coupling and no counterpoise correction. The second continuum is C-PCM, with 1.2 times the van der Waals radii (1.32 Å for H, and at least 2.4 Å for metals) and no surface tensions. The values in a vacuum are on the same structures. There most ions with two or more negative charges don't bind their last electrons, which only the basis holds in. CCSD(T) is a composite estimate of its basis limit in a vacuum, with ωB97M-V's solvation energy added: Hartree–Fock in quadruple zeta, MP2's correlation extrapolated from triple and quadruple zeta (both by PySCF), and Psi4's DLPNO-CCSD(T) less its local MP2 in triple zeta, with its normal cut-offs, but for a tight one on pairs and looser ones on triples. The bases are jun-cc-pV(n+d)Z for H, B to F and Al to Cl, cc-pwCVnZ for the d block, and aug-cc-pwCVnZ less its highest diffuse shell for the heavier p block, with core potentials from Cu on. The d block's outer cores and the heavier p block's d shells are correlated, and other cores are frozen. On 14 small reactions of ours, the local approximation was 0.014 eV (0.6% of their mean size) from canonical CCSD(T) on average, and at most 0.04 eV (3%), and bound every complex a little too weakly.", "charges_and_bond_orders": "Charges, Wiberg's bond orders (both in intrinsic atomic orbitals) and frontier levels are ωB97M-V's in SMD. Atoms are numbered by their lines in that point's own structure, and angles are in degrees.", "free_energies": "A free energy adds to each method's energy the zero-point and thermal terms of a rigid rotor and harmonic oscillator, with Grimme's free-rotor entropy for soft modes, at 1 mol/L. Each state is the lowest arrangement that was found for it, with no symmetry number or entropy of conformers, so values are for one bond. Changes of conformer and of hydrogen bonds, the moves of protons away from an intermediate's centre or within the reactants' and products' complexes, and a metal's uptake of water are all taken to be fast.", "barriers_and_rates": "The barrier is the largest rise in free energy along the path, from the separate reactants, their complex, or any intermediate that is reached before that rise's top. B3LYP-D4, with estimated thermal terms, judges which minima off the path are so reached. But where such a minimum seemed deep enough to raise the barrier, and its way in lay within about 30 kJ/mol of that top, ωB97M-V at 25 °C settles it for all methods. Every method's barrier is along the path that is lowest by ωB97M-V, which needn't be its own lowest. Rates are Eyring's, with no tunnelling or recrossing. The continuum is that of pure water at 25 °C at every temperature, which is a rough stand-in for a hot or concentrated bath, and its own entropy is counted in the energy. Bringing molecules together costs a gas's entropy here, so a barrier from the separate reactants probably grows too fast with temperature, by roughly 15 kJ/mol in 100 K, and these rates give no reliable activation energy."}, "known_errors": "These calculations missed their check against measurements, in every method. On 31 measured rates of molecules in water, ωB97M-V's barriers are 13 kJ/mol (17%) off on average, which is over a hundredfold in rate. It orders 49 of 53 clearly different pairs of molecules' rates rightly, but its differences are about as far off as the measured ones are large. Against 19 etch rates of Si, Ge and their compounds, each taken as one site's barrier, it's 27 kJ/mol (30%) off, and orders only 16 of 21 clear pairs rightly, so it doesn't predict selectivities. Its 22 activation energies are 30 kJ/mol (51%) too low on average. No molecule tested an oxidation, fluoride's attack on Si, or any bond of Si or Ge but Si–O, and nothing tested HfO₂, ZrO₂, a low-k film or any III–V compound but AlN. For metals, ωB97M-V's barriers are 15 kJ/mol (29%) too low on average for eight exchanges on dissolved Al and Ga. Against nine etch rates of metals' oxides they are 44 (54%) too low, and order only 8 of 14 clear pairs rightly. In our own tests, three new searches in place of the one, with an earlier and less thorough way of following them up, moved 102 barriers by 4 kJ/mol (6%) on average, 13 of them by over 10, and by at most 26. Converging and vibrating the structures again in a triple-zeta basis on every atom moved 21 smaller cases' barriers by 1.2 kJ/mol (1.4%) on average, and by at most 4. The forces leave out the grid's response. Adding it, on a finer grid, moved 34 structures' free energies by 0.3 kJ/mol on average (0.4% of a typical barrier), and by at most 3.", "separate_reactants": {"about": "The zero of every level is the cluster alone at 1 mol/L, and the etchant together with its waters at 1 mol/L, each in the continuum. The cluster's form has NH₂(Al)(Al) and OH(Al) in place of the named form's NH(Al)(Al) and OH₂(Al), since none was found that is clearly lower by ωB97M-V. Its metal has taken up no more water there, so the other levels include any that it then binds.", "cluster": {"centre": "Al6", "centre's_charge": 1.6, "centre's_neighbours": [{"atoms": "Al6–N5", "group": "NH₂(Al), which leaves", "length_ang": 1.918, "bond_order": 0.45, "charge": -1.07, "hydrogen_bonds_accepted": 0}, {"atoms": "Al6–O7", "group": "OH", "length_ang": 1.773, "bond_order": 0.55, "charge": -0.91, "hydrogen_bonds_accepted": 1, "angle_from_the_leaving_atom": 101}, {"atoms": "Al6–O8", "group": "OH", "length_ang": 1.739, "bond_order": 0.66, "charge": -0.99, "hydrogen_bonds_accepted": 0, "angle_from_the_leaving_atom": 112}, {"atoms": "Al6–F9", "group": "F", "length_ang": 1.705, "bond_order": 0.56, "charge": -0.66, "hydrogen_bonds_accepted": 0, "angle_from_the_leaving_atom": 108}], "highest_filled_eV": -10.97, "lowest_empty_eV": 0.445}, "etchant_with_its_waters": {"molecules": "HF + 3 H₂O", "highest_filled_eV": -11.694}}, "mechanism": "binding first: the metal takes a new group, beside its waters or in place of one, and the bond breaks afterwards", "lowest_path_found": [{"point": "the reactants' complex", "molecules": "Al₂H₁₃NO₇F⁺ + F⁻ + H₂O", "free_energy_at_25_C_kJ_per_mol": {"ωB97M-V": -32.0, "PBE0-D3(BJ)": -24.3, "r²SCAN-D4": -38.3, "LC-ωPBE-D3(BJ)": -29.7, "ωB97M-V in C-PCM": -42.5}, "energy_without_thermal_terms_by_ωB97M-V_kJ_per_mol": -111.3, "centre": "Al6", "centre's_charge": 1.49, "centre's_neighbours": [{"atoms": "Al6–N5", "group": "NH₂(Al), which leaves", "length_ang": 1.981, "bond_order": 0.42, "charge": -1.05, "hydrogen_bonds_accepted": 0}, {"atoms": "Al6–O7", "group": "OH₂", "length_ang": 1.919, "bond_order": 0.37, "charge": -0.75, "hydrogen_bonds_accepted": 0, "angle_from_the_leaving_atom": 89}, {"atoms": "Al6–O8", "group": "OH₂", "length_ang": 1.966, "bond_order": 0.35, "charge": -0.72, "hydrogen_bonds_accepted": 0, "angle_from_the_leaving_atom": 90}, {"atoms": "Al6–F9", "group": "F", "length_ang": 1.758, "bond_order": 0.49, "charge": -0.69, "hydrogen_bonds_accepted": 0, "angle_from_the_leaving_atom": 96}, {"atoms": "Al6–O12", "group": "OH₂", "length_ang": 1.972, "bond_order": 0.34, "charge": -0.72, "hydrogen_bonds_accepted": 0, "angle_from_the_leaving_atom": 93}, {"atoms": "Al6–O13", "group": "OH₂", "length_ang": 1.967, "bond_order": 0.35, "charge": -0.73, "hydrogen_bonds_accepted": 0, "angle_from_the_leaving_atom": 173}]}, {"point": "saddle 1", "what": "Between the two ends of its descents, Al6–F10 forms.", "unstable_mode_per_cm": "125i", "that_mode_mostly_changes": ["Al6–F10"], "free_energy_at_25_C_kJ_per_mol": {"ωB97M-V": 4.6, "PBE0-D3(BJ)": 15.6, "r²SCAN-D4": -0.5, "LC-ωPBE-D3(BJ)": 7.7, "ωB97M-V in C-PCM": 0.5}, "energy_without_thermal_terms_by_ωB97M-V_kJ_per_mol": -72.9, "centre": "Al6", "centre's_charge": 1.53, "centre's_neighbours": [{"atoms": "Al6–N5", "group": "NH₂(Al), which leaves", "length_ang": 1.901, "bond_order": 0.48, "charge": -1.04, "hydrogen_bonds_accepted": 0}, {"atoms": "Al6–O7", "group": "OH", "length_ang": 1.781, "bond_order": 0.54, "charge": -0.94, "hydrogen_bonds_accepted": 1, "angle_from_the_leaving_atom": 114}, {"atoms": "Al6–O8", "group": "OH", "length_ang": 1.785, "bond_order": 0.55, "charge": -0.94, "hydrogen_bonds_accepted": 1, "angle_from_the_leaving_atom": 100}, {"atoms": "Al6–F9", "group": "F", "length_ang": 1.714, "bond_order": 0.56, "charge": -0.66, "hydrogen_bonds_accepted": 0, "angle_from_the_leaving_atom": 115}, {"atoms": "Al6–F10", "group": "F", "length_ang": 2.58, "bond_order": 0.14, "charge": -0.69, "hydrogen_bonds_accepted": 1, "angle_from_the_leaving_atom": 78}]}, {"point": "intermediate 1", "what": "an intermediate with the bond whole, and a new group other than water on the metal", "molecules": "Al₂H₁₁NO₆F₂ + 2 H₂O", "free_energy_at_25_C_kJ_per_mol": {"ωB97M-V": -57.7, "PBE0-D3(BJ)": -48.2, "r²SCAN-D4": -59.2, "LC-ωPBE-D3(BJ)": -53.2, "ωB97M-V in C-PCM": -67.8}, "energy_without_thermal_terms_by_ωB97M-V_kJ_per_mol": -134.0, "centre": "Al6", "centre's_charge": 1.5, "centre's_neighbours": [{"atoms": "Al6–N5", "group": "NH₂(Al), which leaves", "length_ang": 2.011, "bond_order": 0.39, "charge": -1.05, "hydrogen_bonds_accepted": 0}, {"atoms": "Al6–O7", "group": "OH₂", "length_ang": 1.974, "bond_order": 0.34, "charge": -0.72, "hydrogen_bonds_accepted": 0, "angle_from_the_leaving_atom": 92}, {"atoms": "Al6–O8", "group": "OH₂", "length_ang": 1.989, "bond_order": 0.32, "charge": -0.72, "hydrogen_bonds_accepted": 0, "angle_from_the_leaving_atom": 87}, {"atoms": "Al6–F9", "group": "F", "length_ang": 1.771, "bond_order": 0.48, "charge": -0.7, "hydrogen_bonds_accepted": 0, "angle_from_the_leaving_atom": 92}, {"atoms": "Al6–F10", "group": "F", "length_ang": 1.773, "bond_order": 0.47, "charge": -0.7, "hydrogen_bonds_accepted": 0, "angle_from_the_leaving_atom": 171}, {"atoms": "Al6–O13", "group": "OH₂", "length_ang": 1.98, "bond_order": 0.34, "charge": -0.72, "hydrogen_bonds_accepted": 0, "angle_from_the_leaving_atom": 89}]}, {"point": "saddle 2", "what": "Between the two ends of its descents, Al6–N5 breaks.", "unstable_mode_per_cm": "61i", "that_mode_mostly_changes": ["N5–Al6"], "free_energy_at_25_C_kJ_per_mol": {"ωB97M-V": -0.2, "PBE0-D3(BJ)": 6.4, "r²SCAN-D4": -9.0, "LC-ωPBE-D3(BJ)": 7.9, "ωB97M-V in C-PCM": -7.8}, "energy_without_thermal_terms_by_ωB97M-V_kJ_per_mol": -68.9, "centre": "Al6", "centre's_charge": 1.57, "centre's_neighbours": [{"atoms": "Al6–N5", "group": "NH₂(Al), which leaves", "length_ang": 3.511, "bond_order": 0.05, "charge": -1.1, "hydrogen_bonds_accepted": 0}, {"atoms": "Al6–O7", "group": "OH₂", "length_ang": 1.862, "bond_order": 0.42, "charge": -0.74, "hydrogen_bonds_accepted": 0, "angle_from_the_leaving_atom": 69}, {"atoms": "Al6–O8", "group": "OH₂", "length_ang": 1.924, "bond_order": 0.36, "charge": -0.73, "hydrogen_bonds_accepted": 0, "angle_from_the_leaving_atom": 83}, {"atoms": "Al6–F9", "group": "F", "length_ang": 1.764, "bond_order": 0.47, "charge": -0.67, "hydrogen_bonds_accepted": 1, "angle_from_the_leaving_atom": 85}, {"atoms": "Al6–F10", "group": "F", "length_ang": 1.718, "bond_order": 0.54, "charge": -0.67, "hydrogen_bonds_accepted": 0, "angle_from_the_leaving_atom": 176}, {"atoms": "Al6–O13", "group": "OH₂", "length_ang": 1.873, "bond_order": 0.42, "charge": -0.75, "hydrogen_bonds_accepted": 0, "angle_from_the_leaving_atom": 73}]}, {"point": "the products' complex", "molecules": "AlH₇O₄F₂ + AlH₈NO₄", "free_energy_at_25_C_kJ_per_mol": {"ωB97M-V": -92.6, "PBE0-D3(BJ)": -75.2, "r²SCAN-D4": -99.3, "LC-ωPBE-D3(BJ)": -84.8, "ωB97M-V in C-PCM": -103.9}, "energy_without_thermal_terms_by_ωB97M-V_kJ_per_mol": -172.1, "centre": "Al6", "centre's_charge": 1.5, "centre's_neighbours": [{"atoms": "Al6–N5", "group": "NH₃(Al), which leaves", "length_ang": 5.872, "bond_order": 0, "charge": -0.8, "hydrogen_bonds_accepted": 0}, {"atoms": "Al6–O8", "group": "OH₂", "length_ang": 1.973, "bond_order": 0.33, "charge": -0.73, "hydrogen_bonds_accepted": 0}, {"atoms": "Al6–F9", "group": "F", "length_ang": 1.771, "bond_order": 0.47, "charge": -0.7, "hydrogen_bonds_accepted": 0}, {"atoms": "Al6–F10", "group": "F", "length_ang": 1.779, "bond_order": 0.47, "charge": -0.7, "hydrogen_bonds_accepted": 0}, {"atoms": "Al6–O11", "group": "OH₂", "length_ang": 2.064, "bond_order": 0.28, "charge": -0.7, "hydrogen_bonds_accepted": 0}, {"atoms": "Al6–O12", "group": "OH₂", "length_ang": 1.958, "bond_order": 0.34, "charge": -0.74, "hydrogen_bonds_accepted": 0}, {"atoms": "Al6–O13", "group": "OH", "length_ang": 1.837, "bond_order": 0.48, "charge": -0.91, "hydrogen_bonds_accepted": 1}]}], "barrier": {"at_25_C_kJ_per_mol": {"ωB97M-V": 57.5, "PBE0-D3(BJ)": 54.5, "r²SCAN-D4": 50.2, "LC-ωPBE-D3(BJ)": 61.1, "ωB97M-V in C-PCM": 59.9}, "range_over_the_methods_kJ_per_mol": 10.9, "that_range_as_percent_of_ωB97M-V's_barrier": 19, "by_ωB97M-V_it_runs": "from intermediate 1 to saddle 2", "its_parts_by_ωB97M-V_kJ_per_mol": {"energy_in_a_vacuum": 41.3, "the_continuum": 23.8, "zero_point_energy": -8.1, "thermal_enthalpy": -1.1, "minus_T_times_entropy": 1.6}, "the_same_rise_by_the_structures'_B3LYP-D4_kJ_per_mol": 53.6}, "rates": [{"celsius": 25, "barrier_by_ωB97M-V_kJ_per_mol": 57.5, "log10_of_the_rate_per_second_with_1_mol_per_L_of_etchant": {"ωB97M-V": 2.7, "PBE0-D3(BJ)": 3.2, "r²SCAN-D4": 4.0, "LC-ωPBE-D3(BJ)": 2.1, "ωB97M-V in C-PCM": 2.3}}, {"celsius": 80, "barrier_by_ωB97M-V_kJ_per_mol": 57.9, "log10_of_the_rate_per_second_with_1_mol_per_L_of_etchant": {"ωB97M-V": 4.3, "PBE0-D3(BJ)": 4.8, "r²SCAN-D4": 5.4, "LC-ωPBE-D3(BJ)": 3.8, "ωB97M-V in C-PCM": 4.0}}], "net_reaction": {"about": "That bond's reaction with the neutral reagent, between separate molecules in the continuum with no explicit water, each at 1 mol/L but for water, which is pure. The form of [OH][Al]([OH])(<-[OH2])[NH][Al]([OH])(<-[OH2])[F] that is used has NH₂(Al)(Al) and OH(Al) in place of the named form's NH(Al)(Al) and OH₂(Al), since none was found that is clearly lower by ωB97M-V. The form of [NH2][Al]([OH])([OH])<-[OH2] that is used has NH₃(Al) and OH(Al) in place of the named form's NH₂(Al) and OH₂(Al), since none was found that is clearly lower by ωB97M-V. Against eight measured equilibria, ωB97M-V's net reactions are 28 kJ/mol (109%) too favourable for the four in which HF replaces a borate's OH, and 6 (47%) off on average for the rest. Against the NBS tables (Wagman et al., J. Phys. Chem. Ref. Data 11, Suppl. 2, 1982), ωB97M-V in SMD hydrates a lone HF 14 kJ/mol (43%) too weakly, and a water 4 kJ/mol (16%) too strongly, which by itself makes the side with HF too high.", "smiles": "F + [OH][Al]([OH])(<-[OH2])[NH][Al]([OH])(<-[OH2])[F] >> [NH2][Al]([OH])([OH])<-[OH2] + [OH][Al](<-[OH2])([F])[F]", "free_energy_at_25_C_kJ_per_mol": {"ωB97M-V": -88.9, "PBE0-D3(BJ)": -80.3, "r²SCAN-D4": -86.9, "LC-ωPBE-D3(BJ)": -84.1, "CCSD(T)": -93.5, "ωB97M-V in C-PCM": -79.8}, "energy_without_thermal_terms_by_ωB97M-V_kJ_per_mol": -75.1}, "starts_in_the_search": 11612, "series": ["M(OH)F(H₂O)–NHM(OH)₂(H₂O), in which what changes is the element M", "Al(OH)F(H₂O)–NHAl(OH)₂(H₂O) with each etchant"], "structures_ang": {"the separate cluster": ["O 0.957 2.747 -0.684", "Al 0.878 1.086 -0.197", "O 2.203 0.341 0.637", "O 0.548 0.195 -1.786", "N -0.664 0.599 0.818", "Al -1.328 -1.195 0.680", "O -1.091 -1.520 -1.047", "O -0.530 -2.275 1.784", "F -2.986 -1.183 1.078", "H 1.302 3.404 -0.065", "H 3.103 0.472 0.310", "H -0.138 -0.588 -1.641", "H 0.294 0.703 -2.574", "H -1.426 1.239 0.563", "H -1.068 -2.429 -1.379", "H -0.480 0.797 1.810", "H 0.425 -2.395 1.695"], "the reactants' complex": ["O -0.675 -0.095 -4.259", "Al -0.594 0.524 -2.629", "O -0.244 2.252 -2.440", "O -2.108 0.159 -1.782", "N 0.810 -0.197 -1.558", "Al 0.909 0.217 0.377", "O -0.963 -0.181 0.529", "O 0.574 2.116 0.000", "F 2.648 0.463 0.425", "F -1.444 -0.148 3.034", "O -0.451 -2.541 2.735", "O 1.204 -1.667 0.880", "O 0.771 0.724 2.272", "H 0.080 0.048 -4.846", "H -0.900 2.906 -2.718", "H -1.581 -0.063 -0.254", "H -2.641 -0.587 -2.089", "H 0.794 -1.219 -1.640", "H -1.409 -0.153 1.418", "H 0.020 2.594 0.637", "H 0.220 2.327 -0.929", "H 0.612 -2.053 1.601", "H -0.882 -1.671 2.964", "H -0.018 -2.841 3.548", "H 2.120 -1.870 1.129", "H 1.711 0.071 -1.969", "H 1.520 0.472 2.834", "H -0.083 0.414 2.732"], "saddle 1": ["O 0.076 1.245 -2.738", "Al -0.340 0.419 -1.188", "O -0.218 2.115 -0.201", "O 1.543 0.037 -0.748", "N -1.072 -0.404 0.480", "Al -0.012 -1.518 1.598", "O 1.554 -1.970 0.880", "O 0.434 -0.346 2.868", "F -0.869 -2.752 2.423", "F -0.515 -3.089 -0.386", "O -2.253 0.862 -1.668", "O 0.924 2.121 2.128", "O -0.507 -1.315 -1.975", "H 2.051 0.778 -0.382", "H 0.250 2.149 0.701", "H 1.690 -0.756 -0.124", "H -2.832 1.261 -0.998", "H -1.451 0.345 1.069", "H 1.403 -2.708 0.265", "H -1.896 -0.943 0.197", "H 1.017 -0.656 3.574", "H 0.139 2.840 -0.737", "H -2.324 1.425 -2.457", "H 0.987 1.124 -3.032", "H 1.884 2.230 2.054", "H 0.784 1.175 2.446", "H -0.497 -2.166 -1.308", "H 0.052 -1.504 -2.743"], "intermediate 1": ["O -0.908 -2.909 -0.326", "Al -0.372 -1.726 0.881", "O -0.791 -2.099 2.533", "O 1.350 -1.400 0.567", "N -1.125 -0.056 0.400", "Al -1.006 0.679 -1.469", "O -0.577 2.487 -0.803", "O 0.949 0.334 -1.354", "F -2.719 1.125 -1.478", "F -0.689 1.163 -3.145", "O 2.229 0.649 2.111", "O 1.322 2.915 0.947", "O -1.374 -1.137 -2.168", "H -1.667 -3.470 -0.112", "H -0.541 -2.958 2.899", "H -1.349 2.972 -0.473", "H 1.978 -2.132 0.495", "H -0.744 0.661 1.026", "H 0.166 2.631 -0.135", "H 1.390 0.175 -2.202", "H 1.266 -0.360 -0.702", "H 1.660 2.082 1.373", "H 1.835 0.523 2.987", "H 1.932 -0.134 1.579", "H 2.097 3.321 0.530", "H -2.126 -0.062 0.616", "H -0.958 -1.342 -3.020", "H -1.228 -1.929 -1.556"], "saddle 2": ["O -1.469 -2.241 0.703", "Al -0.245 -1.408 1.719", "O -0.225 -2.297 3.239", "O 1.363 -1.520 0.909", "N -0.679 0.347 1.611", "Al -0.484 0.294 -1.894", "O 0.771 1.471 -1.182", "O 0.821 -1.081 -1.564", "F -1.697 1.573 -1.828", "F -0.295 0.187 -3.598", "O 2.703 0.740 0.401", "O -0.624 3.628 -0.443", "O -1.792 -0.948 -1.388", "H -1.445 -3.204 0.619", "H 0.385 -1.995 3.925", "H 0.414 2.344 -0.861", "H 1.899 -2.307 1.077", "H 0.004 1.089 1.742", "H 1.542 1.202 -0.581", "H 0.647 -1.925 -2.009", "H 1.085 -1.308 -0.600", "H -0.469 4.443 -0.946", "H 2.292 -0.104 0.731", "H 2.758 1.325 1.172", "H -1.305 3.138 -0.949", "H -1.597 0.703 1.872", "H -2.692 -0.586 -1.354", "H -1.666 -1.557 -0.523"], "the products' complex": ["O -0.522 1.636 -0.650", "Al -1.894 0.467 -0.605", "O -1.417 -1.271 -0.600", "O -3.565 1.035 -0.409", "N -2.041 0.473 -2.679", "Al 1.896 -0.697 1.517", "O -1.746 0.391 1.340", "O 1.117 -1.453 -0.131", "F 2.429 -2.309 2.022", "F 2.791 0.181 2.779", "O 3.595 -0.667 0.345", "O 1.556 1.053 0.708", "O 0.255 -0.724 2.340", "H -0.247 1.985 -1.508", "H -1.561 -1.774 -1.412", "H -1.871 1.230 1.807", "H -4.066 1.254 -1.204", "H -2.266 1.398 -3.059", "H -0.904 -0.076 1.765", "H 4.316 -1.215 0.695", "H -2.771 -0.159 -3.023", "H 0.713 1.277 0.162", "H 1.569 -1.246 -0.963", "H 3.981 0.208 0.177", "H 1.708 1.787 1.321", "H -1.172 0.180 -3.136", "H 0.004 -1.582 2.708", "H 0.114 -1.383 -0.306"]}, "run_times": ["search by a learned potential (OrbMol-v2) plus a model of solvation (28 atoms): 959 s on 32 vCPUs (Intel Xeon).", "convergence of saddles, with the descents to their ends, by B3LYP-D4 in C-PCM water, in PySCF, 3 runs (28 atoms): 489 to 778 s each on 8 vCPUs (AMD EPYC).", "relaxation of the lowest candidates by B3LYP-D4 in C-PCM water, in PySCF, 7 runs (17 to 28 atoms): 63 to 474 s each on 8 vCPUs (AMD EPYC).", "search by a learned potential (OrbMol-v2) plus a model of solvation, 10 runs (11 to 28 atoms): 48 to 1,240 s each on 16 vCPUs (AMD EPYC).", "vibrations by B3LYP-D4 in C-PCM water, in PySCF, 7 runs (28 atoms): 434 to 973 s each on 32 vCPUs (AMD EPYC, Intel Xeon).", "def2-TZVPD single points in PySCF, in four functionals in SMD water, and in ωB97M-V also in C-PCM and a vacuum, 9 runs (28 atoms): 570 to 852 s each on 8 vCPUs (AMD EPYC, Intel Xeon).", "vibrations by B3LYP-D4 in C-PCM water, in PySCF (17 atoms): 214 s on 16 vCPUs (AMD EPYC).", "relaxation of the lowest candidates by B3LYP-D4 in C-PCM water, in PySCF, 8 runs (2 to 11 atoms): 12 to 152 s each on 4 vCPUs (AMD EPYC, Intel Xeon).", "vibrations by B3LYP-D4 in C-PCM water, in PySCF, 5 runs (2 to 11 atoms): 7 to 144 s each on 4 vCPUs (AMD EPYC, Intel Xeon).", "def2-TZVPD single points in PySCF, in four functionals in SMD water, and in ωB97M-V also in C-PCM and a vacuum, 6 runs (2 to 17 atoms): 11 to 362 s each on 4 vCPUs (AMD EPYC, Intel Xeon).", "search by a learned potential (OrbMol-v2) plus a model of solvation, 2 runs (2 to 8 atoms): 11 to 169 s each on 4 vCPUs (AMD EPYC)."]}